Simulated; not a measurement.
{"formula": "ZrTiAl", "space_group": "P6_3/mmc", "property": "relaxed structure and formation energy", "method": {"name": "r²SCAN", "program": "dft", "known_error": "On alloys and other crystals with few anions or none in our tests, it missed measured formation enthalpies by 0.05 eV per atom and volumes by 1.5% on average. Its competing phases and elements may have used any of our builds. Put on one zero, their energies agreed within 0.13 meV per atom in nine of ten, but about one magnetic run in fifty ended in another state."}, "notes": ["A learned potential took the relaxation's first steps, and DFT finished it. No distortion of lower symmetry was looked for, except any that an order of spins or orbitals brings, so the crystal may be unstable against one.", "The hull is built from a list of measured and predicted phases of these elements, in the same method. Most of those were relaxed by a learned potential and then loosely by DFT, which in a few left the potential's cell as it was.", "In our tests the cohesive energies of 22 transition metals missed by 0.4 eV per atom on average, and a compound carries its elements' errors in proportion.", "The states at the Fermi level are averaged over about 0.1 eV.", "The formation energy is relative to ω-Zr (lower in r²SCAN than its usual form), ω-Ti (lower in r²SCAN than its usual form) and fcc Al.", "Our list of phases has no other structure of this formula, so none was compared."], "values": {"formation_energy_eV_per_atom": -0.363, "energy_above_hull_meV_per_atom": 35, "cohesive_energy_eV_per_atom": 5.02, "band_gap_eV": 0.0, "states_at_fermi_level_per_eV_per_atom": 0.93, "unenhanced_sommerfeld_coefficient_mJ_per_K2_per_mol_of_atoms": 2.19, "density_g_per_cm3": 4.96, "volume_Å3_per_atom": 18.54, "magnetic_order": "none", "dimensions_of_bonding": 3, "is_polar": false, "nearest_neighbours_Å": {"Ti–Al": 2.7, "Zr–Zr": 2.93}, "neighbours": {"Zr": "2 Zr at 2.93 Å, 6 Ti at 3.07 Å and 6 Al at 3.07 Å", "Ti": "5 Al (3 at 2.70 and 2 at 2.93 Å) and 6 Zr at 3.07 Å", "Al": "5 Ti (3 at 2.70 and 2 at 2.93 Å) and 6 Zr at 3.07 Å"}, "shortest_distances_of_other_pairs_Å": {"Ti–Ti": 3.99, "Al–Al": 3.99}, "lowest_mixture_of_other_formulas": [{"formula": "Zr4Al3", "space_group": "P6/mmm", "share_of_atoms": 0.467, "formation_energy_eV_per_atom": -0.512, "structure_is_from": "the Materials Project"}, {"formula": "Ti3Al", "space_group": "P6_3/mmc", "share_of_atoms": 0.444, "formation_energy_eV_per_atom": -0.296, "structure_is_from": "the Materials Project"}, {"formula": "Zr3Al", "space_group": "Pm-3m", "share_of_atoms": 0.089, "formation_energy_eV_per_atom": -0.309, "structure_is_from": "the Materials Project"}], "energy_above_that_mixture_meV_per_atom": 35}, "structure": {"cell": {"a": 4.684, "c": 5.855}, "sites": [["Zr", "2a", 0, 0, 0], ["Ti", "2c", "1/3", "2/3", 0.25], ["Al", "2d", "1/3", "2/3", 0.75]], "relaxed_in": "r²SCAN", "before_relaxation": {"source": "a calculated one from the Alexandria database", "space_group": "P6_3/mmc", "cell": {"a": 4.692, "c": 5.857}, "sites": [["Zr", "2a", 0, 0, 0], ["Ti", "2c", "1/3", "2/3", 0.25], ["Al", "2d", "1/3", "2/3", 0.75]]}}, "notes_on_the_results": {"notes": ["The relaxed crystal is itself among the listed phases, one from Alexandria.", "No lower state came from starting with parallel or opposed spins."]}, "run_times": {"relaxation_and_ground_state": ["The learned potential PET-MAD, first guess at the structure, which DFT may not use (6 atoms): 11 s on 4 vCPUs (AMD EPYC).", "r²SCAN single point, 14 runs: from 3 s (6 atoms, 384 k-points, light settings) to 32 s (12 atoms, 192 k-points, spin-polarised, light settings) on 4 vCPUs, summing to 3.0 min.", "r²SCAN single point, 2 runs (spin-polarised, light settings): 3 s (6 atoms, 384 k-points) and 5 s (12 atoms, 192 k-points) on 16 vCPUs (AMD EPYC).", "r²SCAN relaxation (6 atoms, 448 k-points, 5 steps): 11 s on 4 vCPUs (Intel Xeon Platinum 8259CL).", "r²SCAN single point with band energies (6 atoms, 567 k-points, bands at 162 k-points): 19 s on 4 vCPUs (Intel Xeon Platinum 8175M).", "Together these used 17 vCPU-minutes."]}}